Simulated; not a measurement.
{"formula": "Tl3MnCr3Se8", "space_group": "R-3m", "property": "relaxed structure and formation energy", "method": {"name": "r²SCAN", "program": "our DFT code", "known_error": "On magnetic metals in our tests, it missed measured formation enthalpies by 0.08 eV per atom and volumes by 2% on average. Its competing phases and elements may have used any of our builds. Put on one zero, their energies agreed within 0.13 meV per atom in nine of ten, but about one magnetic run in fifty ended in another state."}, "notes": ["A learned potential took the relaxation's first steps, and DFT finished it. No distortion of lower symmetry was looked for, except any that an order of spins or orbitals brings, so the crystal may be unstable against one.", "The values with spin–orbit coupling rest on a further run, with no atom moved and the spins started along c. All the others leave it out. In our tests on six compounds, our DFT code and VASP differed by 0.01 eV per atom on average in the coupling's effect on the formation energy.", "The hull is built from a list of measured and predicted phases of these elements, in the same method. Most of those were relaxed by a learned potential and then loosely by DFT, which in a few left the potential's cell as it was.", "In our tests the cohesive energies of 22 transition metals missed by 0.4 eV per atom on average, and a compound carries its elements' errors in proportion.", "Without spin–orbit coupling, which lowers free atoms of Tl, Pb, Bi and Po, the cohesive energy is too high.", "The states at the Fermi level are averaged over about 0.1 eV.", "A label such as Se1 counts that element's sites, in the structure's order.", "Our list of phases has no other structure of this formula, so none was compared.", "Without a U, r²SCAN can turn an insulating sulfide or selenide with moments into a metal, as r²SCAN did GaV₄S₈ in our tests, though most such metals had no gap in HSE06 either.", "r²SCAN can give a metal moments that are too large, or that the real one lacks, and can choose the wrong order."], "structure": {"cell": {"a": 7.481, "c": 22.79}, "sites": [["Tl", "9d", 0.5, 0, 0.5], ["Mn", "3a", 0, 0, 0], ["Cr", "9e", 0.5, 0, 0], ["Se", "6c", 0, 0, 0.2737], ["Se", "18h", 0.1668, 0.8332, 0.0595]], "relaxed_in": "r²SCAN", "before_relaxation": {"source": "a calculated one from the Alexandria database", "space_group": "R-3m", "cell": {"a": 7.499, "c": 22.886}, "sites": [["Tl", "9d", 0.5, 0, 0.5], ["Mn", "3a", 0, 0, 0], ["Cr", "9e", 0.5, 0, 0], ["Se", "6c", 0, 0, 0.2743], ["Se", "18h", 0.1661, 0.8339, 0.059]]}}, "values": {"formation_energy_eV_per_atom": -0.715, "energy_above_hull_meV_per_atom": 4, "cohesive_energy_eV_per_atom": 3.39, "band_gap_eV": 0.0, "states_at_fermi_level_per_eV_per_atom": 0.14, "unenhanced_sommerfeld_coefficient_mJ_per_K2_per_mol_of_atoms": 0.34, "density_g_per_cm3": 6.57, "volume_Å3_per_atom": 24.55, "magnetic_order": "ferromagnetic", "kind_of_order_is_decided_in_this_method": true, "net_moment_μB_per_formula_unit": 12.1, "formation_energy_with_spin_orbit_eV_per_atom": -0.687, "band_gap_with_spin_orbit_eV": 0.0, "states_at_fermi_level_with_spin_orbit_per_eV_per_atom": 0.16, "dimensions_of_bonding": 3, "is_polar": false, "nearest_neighbours_Å": {"Cr–Se": 2.55, "Mn–Se": 2.55, "Tl–Se": 3.26}, "neighbours": {"Tl": "6 Se at 3.26 Å and 4 Tl at 3.74 Å", "Mn": "6 Se at 2.55 Å [MnSe₆ octahedron, angles 86 to 94°]", "Cr": "6 Se at 2.55 Å [CrSe₆ octahedron, angles 86 to 94°]", "Se1": "3 Cr at 2.55 Å and 3 Tl at 3.26 Å", "Se2": "2 Cr at 2.55 Å, 1 Mn at 2.55 Å and 2 Tl at 3.26 Å"}, "shortest_distances_of_other_pairs_Å": {"Mn–Cr": 3.74, "Cr–Cr": 3.74}, "lowest_mixture_of_other_formulas": [{"formula": "Tl2MnCr2Se6", "space_group": "C2/m", "share_of_atoms": 0.733, "formation_energy_eV_per_atom": -0.717, "structure_is_from": "Alexandria"}, {"formula": "TlCrSe2", "space_group": "P-3m1", "share_of_atoms": 0.267, "formation_energy_eV_per_atom": -0.723, "structure_is_by_analogy": true}], "energy_above_that_mixture_meV_per_atom": 4}, "notes_on_the_results": {"notes": ["Through its 6 Se, Tl shares edges with 4 Tl, 2 Mn and 4 Cr, and corners with 6 Cr. Through its 6 Se, Mn shares edges with 6 Tl and 6 Cr. Through its 6 Se, Cr shares edges with 4 Tl, 2 Mn and 4 Cr, and corners with 6 Tl.", "The formation energy is relative to hcp Tl, antiferromagnetic δ-Mn (lower in r²SCAN than its usual form), antiferromagnetic bcc Cr and trigonal Se.", "The relaxed crystal is itself among the listed phases, one from Alexandria."]}, "run_times": {"relaxation_and_ground_state": ["The learned potential PET-OMat, first guess at the structure, which DFT may not use (15 atoms): 9 s on 4 vCPUs (Intel Xeon).", "Our DFT code, r²SCAN single point, 4 runs (15 atoms, spin-polarised): from 15 s (108 k-points, light settings) to 24 s (25 k-points) on 4 vCPUs, summing to 75 s.", "Our DFT code, r²SCAN single point, 10 runs (spin-polarised, light settings): from 7 s (15 atoms, 108 k-points) to 2.4 min (60 atoms, 64 k-points) on 16 vCPUs, summing to 5.3 min.", "Our DFT code, r²SCAN relaxation, 4 runs (spin-polarised): from 14 s (15 atoms, 100 k-points, 6 steps) to 1.9 min (30 atoms, 200 k-points, 4 steps) on 16 vCPUs, summing to 3.0 min.", "Our DFT code, r²SCAN single point with band energies (15 atoms, 400 k-points, bands at 90 k-points, spin-polarised): 69 s on 16 vCPUs (Intel Xeon).", "Our DFT code, r²SCAN single point with density of states (15 atoms, 4×4×4 k-mesh, 8×8×8 k-mesh for the density of states, spin-polarised): 12 s on 16 vCPUs (AMD EPYC).", "Our DFT code, r²SCAN+SOC single point with density of states (15 atoms, 4×4×4 k-mesh, 8×8×8 k-mesh for the density of states): 78 s on 16 vCPUs (Intel Xeon).", "Together these used 3.0 vCPU-hours."]}}